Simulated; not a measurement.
{"formula": "SrLaI5", "space_group": "P2_1/m", "property": "Bader charges", "method": {"name": "r²SCAN+rVV10, with Bader's analysis of the density", "program": "our DFT code", "known_error": "In our tests on over 100 crystals, our DFT code's and VASP's mean charges of an element differed by 0.01 e in the median, and by about 0.3 e at most, in perchlorates, where our DFT code's match a calculation with all the electrons."}, "notes": ["Sites are numbered by element in the order of the structure's list, and are given only where an element's atoms differ by 0.05 e or more.", "A Bader charge is not an oxidation state: in a salt it's usually smaller, and in an alloy it also counts how the atoms share the space.", "Our own script averages the atoms' charges, and gives any maximum of the density on a bond between two like atoms of a non-metal or metalloid to those atoms.", "The values leave out spin–orbit coupling.", "The remaining notes are on the crystal's structure and ground state.", "The gap of a halide in r²SCAN+rVV10 is typically 25 to 35% too narrow, by our tests.", "With spin–orbit coupling a gap in r²SCAN+rVV10 is usually too narrow, so it needn't be nearer the real one than the gap without."], "structure": {"cell": {"a": 8.736, "b": 4.608, "c": 14.776, "beta": 89.72}, "sites": [["Sr", "2e", 0.0718, 0.25, 0.1448], ["La", "2e", 0.5792, 0.25, 0.6541], ["I", "2e", 0.1642, 0.25, 0.9266], ["I", "2e", 0.3079, 0.25, 0.4881], ["I", "2e", 0.6508, 0.25, 0.2864], ["I", "2e", 0.6381, 0.25, 0.8679], ["I", "2e", 0.9443, 0.25, 0.6768]], "relaxed_in": "r²SCAN+rVV10", "starting_structure": "a calculated one from the Materials Project"}, "values": {"mean_charges_e": {"Sr": 1.55, "La": 1.86, "I": -0.68}, "charges_of_unlike_sites_e": {"I1": -0.76, "I2": -0.64, "I3": -0.62, "I4": -0.69, "I5": -0.7}, "mean_basin_volumes_Å3": {"Sr": 20.8, "La": 23.0, "I": 49.4}}, "ground_state": {"method": "r²SCAN+rVV10", "program": "our DFT code", "energy_above_hull_meV_per_atom": 49, "magnetic_order": "none"}, "notes_on_the_results": {"notes": ["The basins leave out 2% of the cell, where the density is under 0.001 electrons per bohr³."]}, "run_times": {"this_property": ["Our DFT code, r²SCAN+rVV10 single point with Bader charges (14 atoms, 72 k-points): 23 s on 16 vCPUs (Intel Xeon)."]}}